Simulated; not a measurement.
{"formula": "La6Co2C", "space_group": "C2/m", "property": "relaxed structure and formation energy", "method": {"name": "r²SCAN+rVV10", "program": "dft"}, "notes": ["A learned potential took the relaxation's first steps, and DFT finished it. No distortion of lower symmetry was looked for, except any that an order of spins or orbitals brings, so the crystal may be unstable against one.", "The hull is built from a list of measured and predicted phases of these elements, in the same method. Most of those were relaxed by a learned potential and then loosely by DFT, which in a few left the potential's cell as it was.", "In our tests the cohesive energies of 22 transition metals missed by 0.4 eV per atom on average, and a compound carries its elements' errors in proportion.", "The states at the Fermi level are averaged over about 0.1 eV.", "A label such as La1 counts that element's sites, in the structure's order.", "Our list of phases has no other structure of this formula, so none was compared.", "r²SCAN puts the magnetic metals Cr, Fe and Co too low in energy beside many of their compounds, so one that has been made can seem unstable, most of all where that element is among its competing phases. In our tests, the formation energies of CoSb, Co₂P, Zr₂Co, HfCo₂, FeGe, FeSi and Cr₃Si lay about 0.1 to 0.2 eV per atom above measured ones, but those of Pt's alloys with Cr or Fe (CrPt₃, FePt, FePt₃ and Fe₃Pt) lay about as far below."], "caution": "Some of these results are doubtful; see the notes after them.", "structure": {"cell": {"a": 16.956, "b": 3.934, "c": 7.969, "beta": 102.82}, "sites": [["La", "4i", 0.1512, 0, 0.0485], ["La", "4i", 0.1775, 0, 0.5786], ["La", "4i", 0.4847, 0, 0.7622], ["Co", "4i", 0.3346, 0, 0.6932], ["C", "2a", 0, 0, 0]], "relaxed_in": "r²SCAN+rVV10", "before_relaxation": {"source": "a calculated one from the Alexandria database", "space_group": "C2/m", "cell": {"a": 17.416, "b": 3.958, "c": 8.129, "beta": 103.98}, "sites": [["La", "4i", 0.1503, 0, 0.0811], ["La", "4i", 0.1764, 0, 0.5776], ["La", "4i", 0.4952, 0, 0.7722], ["Co", "4i", 0.3397, 0, 0.6736], ["C", "2a", 0, 0, 0]]}}, "values": {"formation_energy_eV_per_atom": -0.016, "energy_above_hull_meV_per_atom": 87, "cohesive_energy_eV_per_atom": 4.8, "band_gap_eV": 0.0, "states_at_fermi_level_per_eV_per_atom": 0.67, "unenhanced_sommerfeld_coefficient_mJ_per_K2_per_mol_of_atoms": 1.59, "density_g_per_cm3": 6.17, "volume_Å3_per_atom": 28.79, "magnetic_order": "ferromagnetic", "kind_of_order_is_decided_in_this_method": false, "net_moment_μB_per_formula_unit": 0.47, "dimensions_of_bonding": 3, "is_polar": false, "nearest_neighbours_Å": {"La–Co": 2.48, "La–C": 2.51}, "neighbours": {"La1": "1 C at 2.51 Å, 2 Co at 2.82 Å and 7 La at 3.61 to 3.93 Å", "La2": "3 Co (1 at 2.62 and 2 at 2.90 Å) and 7 La at 3.58 to 3.94 Å", "La3": "1 Co at 2.48 Å, 2 C at 2.70 Å and 9 La at 3.61 to 3.94 Å", "Co": "6 La at 2.48 to 2.90 Å [octahedron, uneven bonds, angles 81 to 100°]", "C": "6 La (2 at 2.51 and 4 at 2.70 Å) [CLa₆ octahedron, angles 87 to 93°]"}, "shortest_distances_of_other_pairs_Å": {"Co–Co": 3.93}, "lowest_mixture_of_other_formulas": [{"formula": "La4Co", "space_group": "I4_1/amd", "share_of_atoms": 0.648, "formation_energy_eV_per_atom": -0.035, "structure_is_from": "Alexandria"}, {"formula": "La3CoC4", "space_group": "C2/m", "share_of_atoms": 0.222, "formation_energy_eV_per_atom": -0.33, "structure_is_from": "OQMD"}, {"formula": "LaCo", "space_group": "P6_3/mmc", "share_of_atoms": 0.13, "formation_energy_eV_per_atom": -0.054, "structure_is_from": "our own calculations"}], "energy_above_that_mixture_meV_per_atom": 87}, "notes_on_the_results": {"notes": ["The crystal's strongest bonds, judged by their lengths, formed layers before its relaxation, and now form a three-dimensional network. A bond that joins them, La–La, has shortened from 4.23 to 3.87 Å.", "The formation energy is relative to double hcp La, ferromagnetic fcc Co (lower in r²SCAN+rVV10 than its usual form) and graphite.", "The magnetic order is undecided, since no order with opposed spins was tried. DFT often gives a metal weak moments that the real one lacks, so this one's may not be real."], "on_the_method": {"known_error": "On compounds with a large volume per atom in our tests, it missed measured formation enthalpies by 0.06 eV per atom and volumes by 1.7% on average. Its competing phases and elements may have used any of our builds. Put on one zero, their energies agreed within 0.13 meV per atom in nine of ten, but about one magnetic run in fifty ended in another state."}}, "run_times": {"relaxation_and_ground_state": ["The learned potential PET-OMat, first guess at the structure, which DFT may not use (9 atoms): 10 s on 4 vCPUs (AMD EPYC).", "r²SCAN+rVV10 single point, 2 runs (9 atoms): 18 s (150 k-points, light settings) and 29 s (36 k-points, spin-polarised) on 4 vCPUs (AMD EPYC).", "r²SCAN+rVV10 single point, 4 runs (9 atoms): from 16 s (150 k-points, spin-polarised, light settings) to 44 s (405 k-points, spin-polarised) on 16 vCPUs (AMD EPYC), summing to 96 s.", "r²SCAN+rVV10 relaxation, 2 runs (9 atoms, 160 k-points): 25 s (7 steps) and 65 s (spin-polarised, 9 steps) on 16 vCPUs.", "r²SCAN+rVV10 single point with band energies (9 atoms, 405 k-points, bands at 282 k-points, spin-polarised): 88 s on 16 vCPUs (AMD EPYC).", "Together these used 77 vCPU-minutes."]}}